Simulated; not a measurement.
{"formula": "Sm2ReO5", "space_group": "P4/n", "property": "lattice thermal conductivity", "of": {"temperature_K": 600}, "method": {"name": "the phonons' Boltzmann equation with three-phonon, four-phonon and isotope scattering, and wave-like tunnelling between branches, on forces from r²SCAN", "program": "Our DFT code, phono3py 4.13 and FourPhonon 1.3, with our own scripts for the force constants", "known_error": "In our test of r²SCAN near 300 K on 7 crystals with such strongly damped phonons, it was typically a factor of 1.4 from the measured value, and mostly too low."}, "notes": ["The crystal is taken as perfectly ordered, and any mixing of its elements on one kind of site, as in a solid solution, would usually lower the conductivity, and greatly if their masses differ widely.", "The conductivity is a mean over directions, for the perfect lattice as it is at 0 K, whether or not that survives to this temperature.", "The force constants were fitted to the forces in 46 randomly displaced supercells, with Born charges found by perturbation theory in our DFT code with r²SCAN.", "The strongest bonds set the cubic forces' share, which says little of a loosely held atom.", "The carriers' medians are weighted by the heat that each mode carries, and that of the free path needn't be the product of the other two. These medians follow whichever modes still carry the heat, so more scattering can raise them.", "Branches are counted from the lowest at each wavevector.", "The phonons' mesh has 175 wavevectors, and a listed mode's share of the heat is that of all its equivalent wavevectors together. The modes nearest Γ also stand for the longer waves that the mesh misses, so their shares, and those of the lowest frequencies, depend on the mesh.", "Tunnelling between branches is in the conductivity, and is left out of the shares of the heat and of the medians.", "The 4f levels of Sm, which scatter phonons and hold heat in a real crystal, are left out.", "An element's sites are numbered in the order in which the structure lists them.", "Wavevectors q are in the reciprocal axes of the conventional cell.", "Our tests of these vibrations against measurement had no crystal with a partly filled 4f shell in the core.", "The values leave out spin–orbit coupling.", "The remaining notes are on the crystal's structure and ground state.", "Sm is calculated as trivalent, with its 4f electrons held in the core, so their moment and levels are left out. Its PAW file is pslibrary's, regenerated with an added f projector that was set by agreement with VASP.", "Sm's empty 4f level may really lie below the conduction band, and narrow the gap.", "The gap in r²SCAN is typically 20 to 30% too narrow, by our tests.", "With spin–orbit coupling a gap in r²SCAN is usually too narrow, so it needn't be nearer the real one than the gap without.", "The ground state's values with spin–orbit coupling are our DFT code's without it, plus the changes that VASP finds in r²SCAN, since our DFT code can't add it with our PAW files that hold 4f electrons in the core."], "caution": "Some of these results are doubtful; see the notes after them.", "structure": {"origin_choice": 2, "cell": {"a": 8.633, "c": 5.76}, "sites": [["Sm", "8g", 0.0996, 0.6078, 0.2495], ["Re", "2c", 0.25, 0.25, 0.1537], ["Re", "2c", 0.25, 0.25, 0.5411], ["O", "2a", 0.25, 0.75, 0], ["O", "2b", 0.25, 0.75, 0.5], ["O", "8g", 0.0504, 0.3411, 0.1005], ["O", "8g", 0.0507, 0.1605, 0.6029]], "relaxed_in": "r²SCAN", "starting_structure": "a calculated one from the Materials Project"}, "values": {"conductivity_W_per_m_K": 2.3, "conductivity_by_axis_W_per_m_K": {"a": 2.2, "b": 2.2, "c": 2.4}, "isotopically_pure_conductivity_W_per_m_K": 2.3, "conductivity_in_100_nm_grains_W_per_m_K": 1.9, "conductivity_by_axis_within_one_100_nm_grain_W_per_m_K": {"a": 1.9, "b": 1.9, "c": 1.9}, "frequency_below_which_heat_is_carried_in_100_nm_grains_cm-1": {"50%": 55, "90%": 397}, "percent_of_heat_by_the_lowest_three_branches_in_100_nm_grains": 62, "lattice_thermal_diffusivity_mm2_per_s": 0.79, "isochoric_heat_capacity_MJ_per_m3_K": 2.89, "heat_carriers": {"median_free_path_nm": 18, "median_speed_km_per_s": 2.5, "median_lifetime_ps": 6.0, "percent_of_heat_capacity_that_carries_half_the_heat": 0.51}, "frequency_below_which_heat_is_carried_cm-1": {"50%": 48, "90%": 340}, "percent_of_heat_by_frequency_cm-1": {"0 to 50": 52, "50 to 100": 29, "100 to 150": 6, "150 to 200": 2, "200 to 250": 1, "250 to 300": 1, "300 to 350": 1, "350 to 400": 2, "400 to 450": 2, "450 to 500": 2, "over 500": 4}, "percent_of_heat_by_branch": {"1": 22, "2": 27, "3": 20, "4": 5, "5": 3, "6": 1, "7 to 96": 22}, "modes_that_carry_the_most_heat": [{"branch": 3, "at": "q = (0, 0, 1/7)", "equivalent_wavevectors": 2, "frequency_cm-1": 39, "speed_km_per_s": 4.5, "lifetime_ps": 23, "percent_of_heat": 6.0}, {"branch": 3, "at": "q = (1/5, 0, 0)", "equivalent_wavevectors": 4, "frequency_cm-1": 42, "speed_km_per_s": 5.1, "lifetime_ps": 9.9, "percent_of_heat": 5.9}, {"branch": 2, "at": "q = (1/5, 0, 1/7)", "equivalent_wavevectors": 8, "frequency_cm-1": 31, "speed_km_per_s": 2.6, "lifetime_ps": 17, "percent_of_heat": 4.8}, {"branch": 1, "at": "q = (1/5, 0, 1/7)", "equivalent_wavevectors": 8, "frequency_cm-1": 31, "speed_km_per_s": 2.6, "lifetime_ps": 15, "percent_of_heat": 4.3}, {"branch": 2, "at": "q = (1/5, 0, 0)", "equivalent_wavevectors": 4, "frequency_cm-1": 22, "speed_km_per_s": 2.8, "lifetime_ps": 22, "percent_of_heat": 4.0}, {"branch": 1, "at": "q = (1/5, 0, 0)", "equivalent_wavevectors": 4, "frequency_cm-1": 21, "speed_km_per_s": 2.6, "lifetime_ps": 24, "percent_of_heat": 4.0}, {"branch": 3, "at": "q = (1/5, 0, 1/7)", "equivalent_wavevectors": 8, "frequency_cm-1": 55, "speed_km_per_s": 4.4, "lifetime_ps": 4.6, "percent_of_heat": 3.6}, {"branch": 2, "at": "q = (1/5, 1/5, 1/7)", "equivalent_wavevectors": 8, "frequency_cm-1": 37, "speed_km_per_s": 2.5, "lifetime_ps": 16, "percent_of_heat": 3.6}], "heat_capacity_weighted_anharmonic_linewidth_percent_of_frequency": 4.8, "cubic_forces_at_classical_thermal_displacements_percent_of_harmonic": 21, "four_phonon_percent_of_heat_carrying_phonons_scattering": 9, "tunnelling_percent_of_conductivity": 25}, "ground_state": {"method": "r²SCAN", "program": "our DFT code", "energy_above_hull_meV_per_atom": 0, "magnetic_order_without_4f_moments": "none"}, "notes_on_the_results": {"notes": ["The conductivity would be 7% higher without four-phonon scattering, and unchanged in the relaxation-time approximation.", "Our own correction for the longest sound waves, which phono3py's mesh samples poorly, gives 14% of the conductivity.", "The grains' walls are taken to scatter every phonon. The conductivity in grains includes 0.57 W/(m K) of tunnelling, which was calculated again with the walls' scattering added to the modes' widths. The values by axis within one grain include tunnelling.", "Tunnelling isn't calculated again for the mean values without four-phonon scattering and with one isotope of each element, but is held at 0.57 W/(m K).", "By the fitted force constants, the lowest optical mode at Γ is 67 cm⁻¹, moving the atoms mostly perpendicular to c, with 52% of its kinetic energy on Sm and 41% on Re (25% on Re2 and 16% on Re1); and the lowest mode of the waves that double the cell, at X, is 48 cm⁻¹, moving the atoms mostly perpendicular to c, with 53% of its kinetic energy on Sm, 36% on Re (20% on Re2 and 16% on Re1) and 11% on O. A mode can be low because its atoms are heavy, so these shares needn't show which atom is held most loosely.", "At 600 K its phonons are strongly damped. Heat then also shifts their frequencies, which is left out, and can change the value by a third or more.", "A separate calculation of its harmonic spectrum, by frozen waves, found no imaginary mode at its own wavevectors.", "The remaining notes are on the crystal's structure and ground state.", "The ground state's band edges weren't searched for again with spin–orbit coupling, so its gap with that may be too wide."]}, "run_times": {"this_property": ["Drawing of randomly displaced supercells: 3 s on 4 vCPUs (AMD EPYC).", "Our DFT code, r²SCAN single point, 50 runs: from 12 s (128 atoms, 3 k-points) to 1.7 min (160 atoms, 9 k-points) on 16 vCPUs, summing to 37 min.", "Our DFT code, r²SCAN DFPT permittivity and Born charges with their ground state (32 atoms, 54 k-points, 96-point k-mesh for the field's response in a reduced basis): 7.2 min on 16 vCPUs (Intel Xeon).", "phono3py and FourPhonon, phonon Boltzmann transport with three-phonon scattering and randomly sampled four-phonon processes, after a fit of force constants to given forces (32 atoms, 175 three-phonon q-points): 5.5 min on 16 vCPUs (AMD EPYC).", "Together these used 13 vCPU-hours."]}}